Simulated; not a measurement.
{"formula": "Ta3Nb3Sn2", "space_group": "Pmm2", "property": "relaxed structure and formation energy", "method": {"name": "r²SCAN", "program": "dft", "known_error": "On alloys and other crystals with few anions or none in our tests, it missed measured formation enthalpies by 0.05 eV per atom and volumes by 1.5% on average. Its competing phases and elements may have used any of our builds. Put on one zero, their energies agreed within 0.13 meV per atom in nine of ten, but about one magnetic run in fifty ended in another state."}, "notes": ["A learned potential took the relaxation's first steps, and DFT finished it. No distortion of lower symmetry was looked for, except any that an order of spins or orbitals brings, so the crystal may be unstable against one.", "The values with spin–orbit coupling rest on a further run, with no atom moved. All the others leave it out.", "The hull is built from a list of measured and predicted phases of these elements, in the same method. Most of those were relaxed by a learned potential and then loosely by DFT, which in a few left the potential's cell as it was.", "In our tests the cohesive energies of 22 transition metals missed by 0.4 eV per atom on average, and a compound carries its elements' errors in proportion.", "The states at the Fermi level are averaged over about 0.1 eV.", "A label such as Ta1 counts that element's sites, in the structure's order.", "The formation energy is relative to bcc Ta, bcc Nb and grey Sn.", "Our list of phases has no other structure of this formula, so none was compared.", "r²SCAN puts grey tin, the reference for Sn, about 0.1 eV per atom too far below white tin, the metal (against the real difference in Mehl et al., arXiv:2010.07168). So a metal's formation energy can be about 0.1 eV too high for each Sn atom, as our fit to measured intermetallics also finds, with a wide scatter. That changes its energy above the hull only where elemental Sn is a competing phase."], "values": {"formation_energy_eV_per_atom": -0.157, "energy_above_hull_meV_per_atom": 2, "cohesive_energy_eV_per_atom": 6.37, "band_gap_eV": 0.0, "states_at_fermi_level_per_eV_per_atom": 1.13, "unenhanced_sommerfeld_coefficient_mJ_per_K2_per_mol_of_atoms": 2.67, "density_g_per_cm3": 11.82, "volume_Å3_per_atom": 18.59, "magnetic_order": "none", "formation_energy_with_spin_orbit_eV_per_atom": -0.162, "band_gap_with_spin_orbit_eV": 0.0, "states_at_fermi_level_with_spin_orbit_per_eV_per_atom": 1.09, "dimensions_of_bonding": 3, "is_polar": true, "nearest_neighbours_Å": {"Nb–Nb": 2.58, "Ta–Nb": 2.59, "Ta–Ta": 2.65, "Nb–Sn": 2.94, "Ta–Sn": 2.95}, "neighbours": {"Ta1": "6 Nb (1 at 2.59, 1 at 2.72 and 4 at 3.28 Å), 4 Sn (2 at 2.95 and 2 at 2.98 Å) and 4 Ta at 3.20 Å", "Ta2": "4 Ta (1 at 2.65, 1 at 2.71 and 2 at 3.20 Å), 4 Sn (2 at 2.95 and 2 at 2.96 Å) and 6 Nb (2 at 3.21, 2 at 3.23 and 2 at 3.26 Å)", "Nb1": "6 Ta (1 at 2.59, 1 at 2.72 and 4 at 3.21 Å), 4 Sn (2 at 2.94 and 2 at 2.97 Å) and 4 Nb at 3.29 Å", "Nb2": "4 Nb (1 at 2.58, 1 at 2.66 and 2 at 3.29 Å), 4 Sn (1 at 2.96 and 3 at 2.97 Å) and 6 Ta (2 at 3.23, 2 at 3.26 and 2 at 3.28 Å)", "Sn1": "6 Ta (4 at 2.95 and 2 at 2.98 Å) and 6 Nb (2 at 2.96 and 4 at 2.97 Å) [icosahedron]", "Sn2": "6 Nb (2 at 2.94 and 4 at 2.97 Å) and 6 Ta (2 at 2.95 and 4 at 2.96 Å) [icosahedron]"}, "lowest_mixture_of_other_formulas": [{"formula": "TaNb2Sn", "space_group": "P4_2/mmc", "share_of_atoms": 0.664, "formation_energy_eV_per_atom": -0.183, "structure_is_from": "OQMD"}, {"formula": "Ta13Sn3", "space_group": "Pmmm", "share_of_atoms": 0.257, "formation_energy_eV_per_atom": -0.091, "structure_is_from": "our own calculations"}, {"formula": "Nb6Sn5", "space_group": "Immm", "share_of_atoms": 0.079, "formation_energy_eV_per_atom": -0.183, "structure_is_from": "the Materials Project"}], "energy_above_that_mixture_meV_per_atom": 2}, "structure": {"cell": {"a": 5.235, "b": 5.358, "c": 5.303}, "sites": [["Ta", "1a", 0, 0, 0], ["Ta", "2h", 0.5, 0.247, 0.2416], ["Nb", "1a", 0, 0, 0.4876], ["Nb", "2f", 0.2537, 0.5, 0.7445], ["Sn", "1b", 0, 0.5, 0.2447], ["Sn", "1c", 0.5, 0, 0.7416]], "relaxed_in": "r²SCAN", "before_relaxation": {"source": "a calculated one from the Open Quantum Materials Database", "space_group": "Pmm2", "cell": {"a": 5.277, "b": 5.358, "c": 5.323}, "sites": [["Ta", "1a", 0, 0, 0], ["Ta", "2h", 0.5, 0.2477, 0.2439], ["Nb", "1a", 0, 0, 0.4906], ["Nb", "2f", 0.2524, 0.5, 0.7458], ["Sn", "1b", 0, 0.5, 0.2459], ["Sn", "1c", 0.5, 0, 0.7439]]}}, "notes_on_the_results": {"notes": ["The relaxed crystal is itself among the listed phases, one from OQMD.", "No lower state came from starting with parallel or opposed spins. The first, coarse run had moments, which died in the relaxation."]}, "run_times": {"relaxation_and_ground_state": ["The learned potential PET-MAD, first guess at the structure, which DFT may not use (8 atoms): 17 s on 4 vCPUs (AMD EPYC).", "r²SCAN single point, 16 runs (8 atoms): from 11 s (240 k-points, light settings) to 30 s (240 k-points, spin-polarised, light settings) on 4 vCPUs (AMD EPYC), summing to 6.5 min.", "r²SCAN single point, 4 runs (spin-polarised, light settings): from 16 s to 23 s (both of those: 16 atoms, 120 k-points) on 16 vCPUs (AMD EPYC), summing to 76 s.", "r²SCAN relaxation, 3 runs (8 atoms): from 20 s to 27 s (both of those: 250 k-points, spin-polarised, 7 steps) on 16 vCPUs, summing to 71 s.", "r²SCAN single point with band energies (8 atoms, 288 k-points, bands at 264 k-points): 14 s on 16 vCPUs (AMD EPYC).", "r²SCAN single point with density of states (8 atoms, 128 k-points, 1,024-point k-mesh for the density of states): 30 s on 4 vCPUs (AMD EPYC).", "r²SCAN+SOC single point with density of states (8 atoms, 128 k-points, 1,024-point k-mesh for the density of states): 27 s on 16 vCPUs (AMD EPYC).", "Together these used 79 vCPU-minutes."]}}